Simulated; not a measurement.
{"film": "amorphous SiO₂", "gas": "HCl", "method": "Plane-wave PAW DFT in VASP 6.6.1, at Γ, in fixed periodic cells with one neutral molecule or atom of the gas. The learned potential PET-MAD-S 1.6, with D3, proposed the sites and paths, and chose the optimiser's steps. Any structure here was then relaxed on r²SCAN+rVV10's own forces, with a cutoff of 400 eV and VASP's standard PAW datasets for most non-metals. Those settings also gave the vibrations, and leave multiple bonds such as N₂'s about 1% too long. Energies are single points at those structures, with more accurate datasets and a cutoff of 600 eV, in r²SCAN+rVV10, rev-vdW-DF2, PBE0-D3(BJ) and r²SCAN. The last lacks long-range dispersion, and any of them may prefer another site or path than the first's. Spin is assumed to be absent. Energies have no zero-point or thermal term, unless they say so.", "cells": "The film is modelled by 6 periodic cells, with no surface, which were chosen from 12 for a low energy, a wide gap and few dangling bonds. First the learned potential PET-MAD-S 1.6 quenched them from the melt at a median of about 80 K/ps, with springs to keep hot anions from pairing. r²SCAN, in an earlier build of our DFT code, then aged each by keeping whichever of over 100 local disturbances lowered it, and r²SCAN+rVV10 relaxed it to zero stress. This case tried 5 of them, with their atoms relaxed again in VASP.", "check_against_measurements": "This case has no verdict of its own. r²SCAN+rVV10's medians, with zero-point energy, were compared with measurements by marks that were set beforehand. For He, Ne, H₂, O₂, Ar and N₂ in plain, melt-quenched amorphous SiO₂ they're 0.07 eV from silica glass's heats of solution on average, and five bind too strongly. That passes the mark of 0.1 eV, but is 64% of their mean size, so it shows little more than that they're small. SiO₂ of ordinary density that was built by bond switching does the same.", "known_errors": "These are in r²SCAN+rVV10, with percentages of the values' mean size. A case's cells scatter by 0.12 eV (33%) on average, as a standard deviation, so a median of five is itself rough. In cells of 22 films, nearly all of light elements, eight k-points, relaxing at the final settings, or single points in a second code (our DFT code) each moved the value by at most 0.006 eV (under 2%) on average, as did eight copies of the cell with one molecule, in the learned potential. A harder search from another seed found a site more than 0.05 eV lower in 1 of 30 cells, by 0.38 eV (57% of that one).", "film_alone": {"atoms_in_a_cell": {"O": 72, "Si": 36}, "density_g_per_cm3": 2.27, "median_gap_at_Γ_eV": {"r²SCAN+rVV10": 6.23, "rev-vdW-DF2": 5.43, "PBE0-D3(BJ)": 8.24, "r²SCAN": 6.36}}, "definitions": "A cell's energy of solution is that of moving one molecule or atom from the vacuum to the lowest site found in that cell, and is negative where it binds. The gas has to stay whole, with no new covalent bond, though it may bind to a metal's ion, and H₂O, NH₃, HF and H₂ to any cation. The potential relaxed it from dozens of starts in each cell, and r²SCAN+rVV10 from the lowest few of those. A real film also has rare sites that cells so small lack, which could hold the first of a gas more tightly. The gas's vibrations are harmonic, with the film held. One whose force constant is negative or under 0.05 eV/Å² is listed as soft, and is raised to that wherever it's used. The film's strain energy is that of its atoms as they stand, with the gas taken away, minus the relaxed film's. Two of the film's atoms count as bonded up to 0.33 Å beyond their covalent radii's sum, but not a metal to a metal, Si or Ge, nor two cations that only share an edge. A bond is listed as broken or made only if their distance also changes by more than 0.5 Å.", "cells_with_a_value": 5, "free_gas_in_r²SCAN+rVV10": {"bonds_Å": [1.277], "wavenumbers_per_cm": [2950]}, "median_energy_of_solution_eV": {"r²SCAN+rVV10": -0.46, "rev-vdW-DF2": -0.38, "PBE0-D3(BJ)": -0.41, "r²SCAN": -0.19}, "methods_with_dispersion_agree": {"on_the_sign": true, "spread_eV": 0.08, "as_a_percent_of_r²SCAN+rVV10's": 17}, "r²SCAN+rVV10's_median_with_the_gas's_zero-point_energy_eV": -0.4, "by_cell": {"cell 1": {"energy_above_the_free_gas_eV": {"r²SCAN+rVV10": -0.42, "rev-vdW-DF2": -0.34, "PBE0-D3(BJ)": -0.39, "r²SCAN": -0.16}, "r²SCAN+rVV10": {"zero-point_energy_above_the_free_gas's_eV": 0.05, "gas's_wavenumbers_per_cm": [40, 70, 130, 350, 460, 2720], "gas's_bonds_Å": [1.294], "nearest_contacts_Å": "H···O 1.85, H···O 2.65, H···Si 2.84, H···Si 2.90, H···O 3.03, Cl···O 3.19", "gas's_Bader_charge": -0.01, "from_its_centre_to_the_untouched_film's_nearest_atom_Å": 3.11, "film's_largest_move_Å": "O 0.09", "film's_strain_energy_eV": 0.03, "film's_bonds_changed": "none", "gas's_atoms_from_its_centre_Å": "Cl -0.02 -0.03 0.01; H 0.82 0.91 -0.27", "film's_atoms_within_4_Å_of_that_centre": "O 2.05 2.27 -0.55; O 0.04 -2.56 1.95; O -2.92 -0.33 -1.38; O 1.96 1.79 1.95; O 0.04 -3.38 -0.55; O 2.23 -2.69 0.60; Si 0.83 -3.43 0.83; O -1.55 -2.28 -2.36; O 2.59 -0.78 2.45; O -2.65 -2.59 -0.02; Si -2.86 -1.92 -1.49; O -2.79 1.28 2.17; O -1.91 -1.03 3.09; O 1.42 1.70 -3.13; Si 2.21 0.66 3.07; Si 3.26 -1.68 1.29; Si 2.47 2.91 0.91; O 3.93 -0.63 0.21"}}, "cell 2": {"energy_above_the_free_gas_eV": {"r²SCAN+rVV10": -0.46, "rev-vdW-DF2": -0.46, "PBE0-D3(BJ)": -0.46, "r²SCAN": -0.23}, "r²SCAN+rVV10": {"zero-point_energy_above_the_free_gas's_eV": 0.04, "gas's_wavenumbers_per_cm": [40, 40, 70, 280, 420, 2780], "gas's_bonds_Å": [1.291], "nearest_contacts_Å": "H···O 2.06, H···Si 2.95, H···O 3.01, H···O 3.11, H···Si 3.13, H···O 3.24", "gas's_Bader_charge": -0.01, "from_its_centre_to_the_untouched_film's_nearest_atom_Å": 3.31, "film's_largest_move_Å": "O 0.04", "film's_strain_energy_eV": 0.02, "film's_bonds_changed": "none", "gas's_atoms_from_its_centre_Å": "Cl -0.02 0.03 -0.01; H 0.75 -0.92 0.42", "film's_atoms_within_4_Å_of_that_centre": "O 1.82 -2.23 1.59; O -0.02 -0.93 -3.47; O 2.78 2.36 0.31; O -0.40 -2.22 2.99; O -1.70 3.36 -0.29; O 2.40 -1.42 -2.60; O -1.02 -3.59 0.86; Si 1.20 -2.08 3.09; O 3.59 0.54 -1.48; O 3.63 -1.59 -0.15; O 0.81 3.76 -1.01"}}, "cell 3": {"energy_above_the_free_gas_eV": {"r²SCAN+rVV10": -0.47, "rev-vdW-DF2": -0.42, "PBE0-D3(BJ)": -0.45, "r²SCAN": -0.22}, "r²SCAN+rVV10": {"zero-point_energy_above_the_free_gas's_eV": 0.05, "gas's_wavenumbers_per_cm": [50, 80, 90, 330, 410, 2760], "gas's_bonds_Å": [1.293], "nearest_contacts_Å": "H···O 2.01, H···O 2.74, H···Si 3.00, H···Si 3.10, H···O 3.15, Cl···O 3.28", "gas's_Bader_charge": 0.0, "from_its_centre_to_the_untouched_film's_nearest_atom_Å": 3.21, "film's_largest_move_Å": "O 0.12", "film's_strain_energy_eV": 0.03, "film's_bonds_changed": "none", "gas's_atoms_from_its_centre_Å": "Cl -0.02 -0.02 0.01; H 0.86 0.87 -0.30", "film's_atoms_within_4_Å_of_that_centre": "O 2.24 2.23 -0.83; O -1.51 1.32 -2.59; O 3.45 -0.01 -0.44; O 1.06 -0.23 3.33; O 1.24 -2.25 -2.38; O 2.64 -1.52 1.77; O -2.42 -1.29 -2.22; O -2.04 0.09 2.96; O 0.40 -2.66 2.41; O -1.93 -3.05 -0.45; Si -1.81 -0.15 -3.18; Si 1.58 -1.71 2.96; O -3.30 -1.49 1.27; O -0.44 -0.74 -3.83; O -3.61 1.13 1.15; O 0.40 3.06 -2.51; Si -3.39 -0.14 2.11"}}, "cell 4": {"energy_above_the_free_gas_eV": {"r²SCAN+rVV10": -0.42, "rev-vdW-DF2": -0.38, "PBE0-D3(BJ)": -0.41, "r²SCAN": -0.19}, "r²SCAN+rVV10": {"zero-point_energy_above_the_free_gas's_eV": 0.04, "gas's_wavenumbers_per_cm": [40, 70, 90, 270, 340, 2820], "gas's_bonds_Å": [1.288], "nearest_contacts_Å": "H···O 2.17, H···O 3.05, H···O 3.10, H···Si 3.11, H···O 3.12, H···Si 3.13", "gas's_Bader_charge": 0.01, "from_its_centre_to_the_untouched_film's_nearest_atom_Å": 3.35, "film's_largest_move_Å": "O 0.06", "film's_strain_energy_eV": 0.02, "film's_bonds_changed": "none", "gas's_atoms_from_its_centre_Å": "Cl 0.01 -0.02 0.03; H -0.36 0.66 -1.00", "film's_atoms_within_4_Å_of_that_centre": "O -3.38 -0.22 0.10; O 1.60 2.98 -0.27; O -1.11 1.30 -2.93; O 3.33 0.84 -0.37; O -2.32 -1.84 1.83; Si 2.81 2.17 0.44; O 2.41 1.82 1.94; O -0.03 -1.99 3.00; O -2.42 -2.58 -0.74; Si -3.13 -1.78 0.45; O -0.14 -1.04 -3.59; O -3.03 1.87 1.68; O -2.55 2.75 -1.32"}}, "cell 5": {"energy_above_the_free_gas_eV": {"r²SCAN+rVV10": -0.46, "rev-vdW-DF2": -0.37, "PBE0-D3(BJ)": -0.41, "r²SCAN": -0.19}, "r²SCAN+rVV10": {"zero-point_energy_above_the_free_gas's_eV": 0.06, "gas's_wavenumbers_per_cm": [60, 80, 140, 390, 500, 2720], "gas's_bonds_Å": [1.295], "nearest_contacts_Å": "H···O 1.90, H···O 2.79, H···Si 2.89, H···Si 2.92, H···O 2.97, Cl···O 3.06", "gas's_Bader_charge": -0.01, "from_its_centre_to_the_untouched_film's_nearest_atom_Å": 3.03, "film's_largest_move_Å": "O 0.09", "film's_strain_energy_eV": 0.04, "film's_bonds_changed": "none", "gas's_atoms_from_its_centre_Å": "Cl -0.01 -0.01 0.03; H 0.22 0.18 -1.23", "film's_atoms_within_4_Å_of_that_centre": "O 0.68 -0.45 2.98; O -0.07 0.92 -2.96; O -1.75 -0.98 2.50; O 0.86 -2.89 -1.49; O -2.55 0.95 -1.98; O 3.31 -0.09 -0.75; O -1.24 3.04 -1.12; Si 2.03 0.45 2.82; O 1.95 1.97 2.21; O 2.99 -0.42 1.87; Si -2.64 2.25 -1.03; O 2.24 1.78 -2.30; O -3.07 1.95 0.50; Si -0.51 -1.44 3.44; Si 3.59 -1.05 0.52; Si -1.65 0.87 -3.32; O 2.99 -2.48 0.11; Si 3.41 1.42 -1.27"}}}, "run_times": ["r²SCAN+rVV10 relaxation and vibrations of the free gas, in VASP (2 atoms): 303 s on 16 vCPUs (Intel Xeon).", "single points in r²SCAN+rVV10, then rev-vdW-DF2, then r²SCAN, then PBE0-D3(BJ), in VASP, 16 runs (2 to 110 atoms): 176 to 1,942 s each on 16 vCPUs (AMD EPYC, Intel Xeon).", "r²SCAN+rVV10 relaxation of the film alone, in VASP, 10 runs (108 atoms): 171 to 2,579 s each on 16 vCPUs (AMD EPYC, Intel Xeon).", "the search for sites and paths with the learned potential PET-MAD-S 1.6, 5 runs (110 atoms): 1,993 to 3,791 s each on 16 vCPUs (AMD EPYC, Intel Xeon).", "r²SCAN+rVV10 relaxation of the gas at a site, in VASP, 16 runs (110 atoms): 143 to 340 s each on 16 vCPUs (AMD EPYC, Intel Xeon).", "r²SCAN+rVV10 search for the saddle at a top, in VASP, 14 runs (110 atoms): 282 to 2,920 s each on 16 vCPUs (AMD EPYC, Intel Xeon).", "r²SCAN+rVV10 relaxations from both sides of the highest top, in VASP, 5 runs (110 atoms): 955 to 1,753 s each on 16 vCPUs (AMD EPYC, Intel Xeon).", "single points in r²SCAN+rVV10, in VASP, 10 runs (108 atoms): 223 to 467 s each on 16 vCPUs (AMD EPYC, Intel Xeon).", "r²SCAN+rVV10 vibrations of the gas in the held film, in VASP, 10 runs (110 atoms): 615 to 1,243 s each on 16 vCPUs (AMD EPYC, Intel Xeon)."]}